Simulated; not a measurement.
{"property": "binding energies and charge levels of a defect pair", "host": "4H-SiC", "formula": "SiC", "space_group": "P6_3mc", "defect": "B on a site of Si next to P on a site of Si", "symbol": "B_Si–P_Si", "method": "The defects' values and the gaps are calculated by DFT, and not measured. The main ones are the hybrid HSE06's, with r²SCAN's beside them where those were obtained. The program is the DFT code, a plane-wave PAW code, at 420 eV, with one mean-value k-point in each supercell. In every functional the cell is held at r²SCAN's lattice, and the host's sites and the distances between them are r²SCAN's. At each charge r²SCAN relaxed many starts in the small cell (sites, bonds made or broken, spins and random moves), and the best of those in the main cell. HSE06 then relaxed the best few at the charges that might be stable, with further starts where a carrier might settle on one atom. In the main cell the lowest states' energies add r²SCAN's change from that k-point to a 2×2×2 mesh. Charged cells have Kumagai and Oba's correction (Phys. Rev. B 89, 195205), by our own code, with the static permittivity. Band edges are the perfect crystal's in the same functional, a hybrid's from a coarse mesh plus r²SCAN's change to a fine one, and they aren't shifted to the measured gap. As a check of the size, r²SCAN's lowest structures were relaxed again in the large cell. There is no spin–orbit coupling, dispersion term or vibrational energy. Each run's spin is collinear and fixed. Open shells with no net spin were tried only on dangling bonds in a covalent crystal, or where some moments had turned over by themselves. Holes on separate anions were mostly tried only with parallel spins, so their net spin is undecided.", "known_error": "Against 60 measured levels of pairs, most of them in Si and none a deep one in an oxide, this method's HSE06 missed by 0.09 eV on average and by at most 0.42, so close levels or spins may be in the wrong order, and 14 of the 60 came out metastable or at or beyond a band's edge. Against 18 measured binding energies HSE06 missed by 0.21 eV on average and by at most 0.74, nearly always binding too strongly. Other functionals' values weren't checked against measurements. Levels in wide-gap oxides and nitrides are probably less sure, since they move with the share of exact exchange. The large cell moved about 95% of r²SCAN's levels and bindings by 0.09 eV or less, though it tends to move a layered host's further. Searching 61 defects again, with three times the random moves, found a lower state in HSE06 for 5 of them, by 0.2 to 0.5 eV, and at 7 of 183 stable charges.", "definitions": "The two parts are nearest neighbours of their kinds of site, and an interstitial lies beside its partner or on an atom beside it. A binding energy is the separate parts' energy less the pair's, so it's positive where they attract. At a fixed charge the parts share it in the cheapest way that their counted states allow, which may leave a hole (h⁺) or an electron (e⁻) to the crystal. At a given Fermi level each has its own stable charge, and electrons come and go at that level. A neutral defect is the lowest of its neutral state and its charged ones with their carriers given to the crystal, at the band's edge or self-trapped. Each charge has the lowest sites, shape and spin that were found for it, so a level may join states on unlike sites. Levels are thermodynamic. Stable charges, structures and unlabelled values are HSE06's. A level at or just beyond an edge is of a localised state, and may lie inside the real gap, above all where HSE06's is too narrow. Another functional's values are for the same charges, from its own valence band, and may lie outside its own gap. They're left out where no such state was obtained in it, or its lowest isn't counted. A state isn't counted if a carrier has over 30% of its weight spread on the far half of the atoms, so shallow, hydrogen-like levels are missing, and such a donor or acceptor shows as charged across the gap. Nor is one in which the host breaks down at an extreme charge, by joining its anions with more holes than the parts bring or by further atoms leaving their sites, though most that have a milder charge's shape do count, as do most pairs with v_O at +2. Such states weren't searched in full. A state's energy is its cell's less the perfect cell's, with its electrons exchanged at the valence band's top and no reservoir for its atoms. Its nearest atoms are in Å from its middle. An atom's moment is the spin in its share of the cell, which can be a neighbour's dangling bond's. A small v is a vacancy.", "notes_with_values_in_HSE06_unless_they_name_another_method": [], "band_gap_eV": {"HSE06": 3.14, "r2SCAN": 2.6}, "binding_energies": {"at_fixed_charge": [{"reaction": "B_Si(-1) + P_Si(+1) → B_Si–P_Si(0)", "binding_eV": {"HSE06": 0.5, "r2SCAN": 0.5, "r2SCAN_in_the_large_cell": 0.5}}], "by_fermi_level_in_HSE06": [{"fermi_level": "the valence band's top", "reaction": "B_Si(0) + P_Si(+1) + e⁻ → B_Si–P_Si(0)", "binding_eV": {"HSE06": 0.21}}, {"fermi_level": "mid-gap", "reaction": "B_Si(-1) + P_Si(+1) → B_Si–P_Si(0)", "binding_eV": {"HSE06": 0.5}}, {"fermi_level": "the conduction band's bottom", "reaction": "B_Si(-1) + P_Si(+1) → B_Si–P_Si(0)", "binding_eV": {"HSE06": 0.5}}], "between_neutral_defects_in_HSE06": {"binding_eV": {"HSE06": 3.35}, "with_their_carriers_in_the_crystal": ["P_Si(+1)"]}, "further_apart_in_r2SCAN": {"charge": 0, "about": "Some pairings beyond nearest neighbours, on the nearest pair's kinds of site, each relaxed once at its spin, with no search. A negative energy means that it's bound more strongly.", "pairings": [{"sites_apart_Å": 4.36, "energy_above_the_nearest_pair_eV": {"r2SCAN": 0.14}}, {"sites_apart_Å": 4.36, "energy_above_the_nearest_pair_eV": {"r2SCAN": 0.15}}]}}, "stable_charges_in_HSE06": [0], "charge_transition_levels": [], "parts_alone": {"B_Si": {"stable_charges_in_HSE06": [0, -1], "charge_transition_levels": [{"transition": "(0/-1)", "above_valence_band_eV": {"HSE06": 0.29}, "below_conduction_band_in_HSE06_eV": 2.85}], "levels_at_or_just_beyond_an_edge_in_HSE06": [{"transition": "(+1/0)", "above_valence_band_eV": {"HSE06": -0.08}, "below_conduction_band_in_HSE06_eV": 3.22}]}, "P_Si": {"stable_charges_in_HSE06": [1], "charge_transition_levels": []}}, "states": [{"method": "HSE06, with r²SCAN's change to the finer mesh in its energy", "charge": 2, "stable_for_fermi_levels_eV": null, "net_spin_μB": 0, "structure": "One B lies 0.44 Å from a 4-fold site of Si, with 3 C at 1.62 to 1.67 Å. One P lies on a 4-fold site of Si, with 4 C at 1.81 to 1.84 Å. Those two atoms are 2.85 Å apart.", "energy_eV": {"HSE06": 363.118}, "of_which_Kumagai_Oba_correction_eV": 0.51}, {"method": "HSE06, with r²SCAN's change to the finer mesh in its energy", "charge": 1, "stable_for_fermi_levels_eV": null, "net_spin_μB": 1, "structure": "One B lies 0.36 Å from a 4-fold site of Si, with 3 C at 1.64 to 1.70 Å. One P lies on a 4-fold site of Si, with 4 C at 1.81 to 1.83 Å. Those two atoms are 2.88 Å apart. Its largest moments, in μB, are 0.57 on C.", "energy_eV": {"HSE06": 362.716}, "of_which_Kumagai_Oba_correction_eV": 0.106}, {"method": "HSE06, with r²SCAN's change to the finer mesh in its energy", "charge": 0, "stable_for_fermi_levels_eV": [0.0, 3.14], "net_spin_μB": 0, "structure": "One B lies on a 4-fold site of Si, with 4 C at 1.74 to 1.83 Å. One P lies on a 4-fold site of Si, with 4 C at 1.81 to 1.84 Å. Those two atoms are 3.04 Å apart.", "energy_eV": {"HSE06": 362.561}, "of_which_Kumagai_Oba_correction_eV": 0, "nearest_atoms": ["B 0.00 -0.86 -1.25", "P 0.00 0.86 1.25", "C 0.00 0.78 -1.83", "C -1.43 -1.70 -1.81", "C 1.43 -1.71 -1.81", "C 0.00 -0.82 0.58", "C -1.48 1.75 0.68", "C 1.48 1.75 0.68", "C 0.00 0.89 3.09"], "next_state_found": {"method": "HSE06, with r²SCAN's change to the finer mesh in its energy", "higher_by_eV": {"HSE06": 0.04}, "net_spin_μB": 0, "structure": "One B lies on a 4-fold site of Si, with 4 C at 1.74 to 1.81 Å. One P lies on a 4-fold site of Si, with 4 C at 1.82 to 1.84 Å. Those two atoms are 3.03 Å apart."}}], "search": {"charges_tried": [-2, -1, 0, 1, 2, 3, 4], "r2SCAN_relaxations_in_the_small_cell": 375, "r2SCAN_relaxations_in_the_main_cell": 30, "HSE06_relaxations": 7}, "host_crystal": {"lattice": "relaxed in r²SCAN", "primitive_cell_Å": ["3.0775 0.0000 0.0000", "-1.5388 2.6652 0.0000", "0.0000 0.0000 10.0765"], "atoms_Å": ["Si 0.0000 0.0000 10.0762", "Si 0.0000 0.0000 5.0380", "Si 0.0000 1.7768 2.5194", "Si 1.5388 0.8884 7.5577", "C 0.0000 0.0000 1.8885", "C 0.0000 0.0000 6.9268", "C 0.0000 1.7768 4.4143", "C 1.5388 0.8884 9.4526"], "static_permittivity_in_r2SCAN_xx_yy_zz": [9.7, 9.7, 10.4], "supercells": {"small": {"atoms": 96, "nearest_image_Å": 10.7}, "main": {"atoms": 160, "nearest_image_Å": 12.3, "matrix": [[0, 4, 0], [2, -1, -1], [-5, -2, 0]], "k_point": [0.188, 0.145, 0.25]}, "large": {"atoms": 320, "nearest_image_Å": 15.9}}}, "run_times": ["search of many r²SCAN relaxations, four at a time, in the small cell, 11 runs (96 atoms): 518 to 1,045 s each on 16 vCPUs (AMD EPYC).", "r²SCAN relaxation, in the main cell, 34 runs: 28 to 140 s each on 8 vCPUs (AMD EPYC).", "HSE06 band edges, in the primitive cell (8 atoms): 8 s on 32 vCPUs (AMD EPYC).", "r²SCAN band edges, in the primitive cell, 2 runs (8 atoms): 6 to 10 s each on 32 vCPUs (AMD EPYC).", "HSE06 relaxation, in the main cell, 8 runs: 5 to 8 s each on one H100.", "r²SCAN single point, in the main cell on 2×2×2 k-points, 15 runs: 23 to 96 s each on 16 vCPUs (AMD EPYC, Intel Xeon).", "r²SCAN single point, in the main cell, 5 runs: 26 to 44 s each on 8 vCPUs (AMD EPYC).", "r²SCAN relaxation, in the large cell: 31 s on 32 vCPUs (AMD EPYC).", "r²SCAN relaxation, in the large cell, 2 runs: 4 to 8 s each on one H100."]}